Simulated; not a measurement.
{"material": "amorphous Ge₂₄Sb₁₅Se₄₀Te₂₁", "nominal_atomic_percent": {"Ge": 24.0, "Sb": 15.0, "Se": 40.0, "Te": 21.0}, "how_its_cells_were_made": "A learned potential (a NEP) cooled 6 melts of about 99 atoms (starting temperature 1200 K) at 0.7 K/ps, under 0.3 GPa, and another, PET-MAD, annealed them. VASP, in r²SCAN+rVV10 without spin, then relaxed each glass's atoms and volume at 0 K. The melts were cooled under a load, which was chosen to bring six trial glasses near their measured densities. So fast a quench leaves more disorder than a real glass has, and the composition may really crystallise or unmix.", "cell": "Number 1 of 6. One cell's values scatter about the glass's.", "atoms_in_the_cell": {"Ge": 23, "Sb": 14, "Se": 38, "Te": 20}, "structure": {"method": "A learned potential's quench, last relaxed in r²SCAN+rVV10 by our DFT code.", "cubic_cell_side_angstrom": 14.305, "positions_angstrom": {"Ge": [[0.79, 8.67, 1.67], [14.1, 7.26, 8.74], [9.92, 8.58, 9.63], [3.09, 8.9, 2.74], [8.14, 5.58, 10.04], [4.36, 0.76, 4.47], [2.8, 4.62, 8.56], [13.76, 13.0, 4.52], [12.05, 9.99, 6.68], [8.19, 1.14, 6.63], [1.36, 5.04, 2.11], [2.14, 1.38, 13.82], [11.34, 7.13, 11.05], [9.14, 13.58, 12.94], [5.14, 11.53, 3.87], [11.87, 4.91, 2.86], [6.7, 4.11, 12.97], [6.2, 3.94, 2.57], [12.54, 1.91, 5.59], [9.94, 9.94, 12.88], [5.33, 3.66, 6.04], [7.96, 1.69, 10.18], [12.5, 2.38, 0.42]], "Sb": [[5.79, 8.33, 13.93], [4.83, 10.96, 9.44], [1.29, 12.46, 11.23], [12.83, 11.55, 1.68], [1.76, 8.24, 12.59], [12.64, 0.38, 12.37], [1.24, 2.05, 10.1], [7.51, 11.97, 0.99], [5.7, 1.05, 0.54], [11.42, 1.77, 8.79], [9.1, 6.08, 0.69], [8.36, 10.53, 6.29], [2.05, 9.43, 7.26], [5.85, 7.3, 5.68]], "Se": [[6.64, 6.7, 1.45], [8.61, 7.15, 8.26], [13.37, 5.96, 10.58], [3.5, 14.11, 0.93], [11.62, 12.99, 3.54], [10.47, 9.83, 4.94], [11.11, 0.27, 6.69], [6.43, 1.38, 3.14], [4.24, 8.63, 8.49], [1.01, 10.2, 14.17], [8.22, 14.13, 8.78], [0.26, 6.72, 0.38], [8.33, 9.17, 11.32], [3.57, 6.99, 13.97], [4.63, 10.07, 1.29], [9.6, 1.43, 12.01], [7.02, 12.52, 12.77], [3.0, 10.51, 4.48], [11.84, 8.5, 12.95], [1.46, 6.21, 7.37], [5.04, 5.14, 7.89], [2.19, 2.52, 7.69], [5.54, 1.39, 6.73], [0.33, 0.7, 5.41], [11.98, 4.78, 0.49], [13.95, 5.42, 3.85], [9.34, 13.85, 0.99], [13.43, 2.8, 12.34], [0.46, 9.4, 9.44], [0.75, 12.55, 2.59], [8.45, 3.54, 8.71], [13.87, 11.54, 6.48], [9.1, 9.86, 0.79], [13.17, 9.26, 2.94], [0.49, 13.57, 13.52], [9.94, 5.28, 11.59], [12.81, 3.46, 7.41], [10.83, 12.04, 12.21]], "Te": [[8.62, 3.35, 1.31], [0.62, 2.42, 1.68], [5.57, 12.42, 6.43], [10.1, 6.76, 3.24], [3.35, 3.32, 4.41], [4.47, 3.6, 0.16], [8.04, 13.09, 5.1], [7.06, 9.37, 4.0], [3.76, 6.62, 3.81], [3.54, 10.69, 12.01], [3.25, 0.11, 10.87], [2.72, 12.14, 7.96], [12.4, 7.44, 6.81], [10.89, 10.86, 8.84], [13.23, 13.93, 9.64], [2.47, 4.46, 11.09], [10.88, 2.58, 3.61], [7.48, 4.88, 5.09], [5.91, 6.16, 11.29], [5.76, 2.09, 11.4]]}}, "density": {"method": "The volume that VASP's r²SCAN+rVV10 gave after the learned potential's quench.", "known_error": "It was about 4% under the measured density in 32 chalcogenide glasses and films.", "g_per_cm3": 5.06}, "thermal_conductivity": {"method": "Calculated by the harmonic theory of Allen and Feldman, in r²SCAN+rVV10 without spin, by our plane-wave PAW DFT code. That relaxed the cell's atoms again at its volume, to 0.003 eV/Å, and found its force constants by perturbation theory, at 300 eV and Γ. They were interpolated to 4×4×4 wavevectors, with the long-ranged forces of the Born charges. A mode's diffusivity sums its couplings to the others by the heat flux, and we gave that sum's delta function a Gaussian's standard deviation of 0.36 meV, which is four spacings of the lower half of the modes. The modes have Bose–Einstein statistics, and the structure is frozen at every temperature. Anharmonicity, the long free paths of sound waves, any electrons' heat and a film's interfaces are left out.", "known_error": "It usually reads low, and it failed its check on changes. For about 35 chalcogenide glasses and films at room temperature, it gave a median of about 0.75 of the measured value, and 0.6 to 1.15 for eight in ten. Most bulk selenides read about 0.7, as did Ge₂Sb₂Te₅, the best-measured film, while one laboratory's films and two Te-rich glasses mostly read high. It followed the changes among bulk Ge–Ga–Se glasses, but among like tellurides it did worse than assuming none. Other temperatures are unchecked, and many such glasses soften or crystallise below 600 K.", "at_300_k_w_per_m_k": 0.143, "along_x_y_and_z_at_300_k_w_per_m_k": [0.14, 0.15, 0.138], "by_temperature_w_per_m_k": {"100 K": 0.131, "150 K": 0.138, "200 K": 0.141, "250 K": 0.142, "300 K": 0.143, "400 K": 0.144, "500 K": 0.144, "600 K": 0.144}}, "dielectric_response": {"method": "Perturbation theory in r²SCAN+rVV10 by our DFT code, on one shifted k-point, with the ions' part from the harmonic modes at Γ. One soft mode can dominate that part in a cell.", "known_error": "These weren't checked against measurements, and defect levels in a quenched cell's gap can inflate them. In 99 chalcogenide cells the electronic constant was a median 6% above that of a method in VASP, and the static one 9%. In this cell, the program warned that the k-points may be too few for this response.", "electronic_dielectric_constant": 11.4, "static_dielectric_constant": 22.0, "mean_born_charges_e": {"Ge": 2.35, "Sb": 2.92, "Se": -1.8, "Te": -1.32}}, "run_times": ["r²SCAN+rVV10 relaxation, perturbation theory with a field and Allen–Feldman sums in our DFT code (95 atoms): 976 s on 16 vCPUs (AMD EPYC)."]}